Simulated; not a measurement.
{"what": "The passage of one H₂O molecule from the gas through graphene with a six-atom hole (one ring) whose 6 rim atoms are replaced by N.", "series": ["Gases through graphene with a six-atom hole (one ring) whose 6 rim atoms are replaced by N (the gas changes)", "H₂O through openings in graphene (the opening changes)"], "method": "Plane-wave PAW DFT in VASP 6.6.1, with Gaussian smearing of 0.05 eV, and a correction of the energy for the cell's dipole. Structures, and every value that names no other method, are from r²SCAN+rVV10 on a shifted 2×2 k-mesh, at its own lattice constant. Structures, paths and vibrations are on quicker settings (450 eV, coarser grids and softer datasets), and the values under energies are single points at 500 eV. At each minimum and top the next lower total moment was tried too. So was the next higher, if the free guest and the empty sheet have that much, if moments were opposed, or if the gap for turning a spin was under 1.2 eV. Where a low-lying state had two or more unpaired electrons on separate atoms, one start with those opposed was tried as well. The values of HSE06+D3(BJ), rev-vdW-DF2, RPBE+D3(0) are single points at those structures, from r²SCAN+rVV10's lowest spin state and any of another total within 0.4 eV, and not their own minima or saddles. D3 is added by the library dftd3, with no three-body term. Each value under energies includes the change that r²SCAN+rVV10 gave on a shifted 4×4 k-mesh. The periodic cell is neutral, with one guest, and the sheet free-standing, with no substrate or field. Spin is collinear, with no spin–orbit coupling. Energies are static, with no zero-point or thermal terms, except where they say so.", "search": "The learned potential PET-MAD-S 1.6 proposed the structures. It relaxed the gas from 36 random places and turns within the sheet, each at a fixed height and within 3.0 Å of the defect's middle, and from ten above it. From 1 of the lowest of those in which the gas and the sheet stayed whole, it pulled the gas out to both sides, which gave 1 whole way through. r²SCAN+rVV10 followed the lowest from end to end, by our own optimiser: each image was relaxed across the path, with a spring to its proposed place, and the saddles of any highest humps were then converged with no spring. A saddle's order was tested only in the gas's own vibrations. Minima were relaxed in r²SCAN+rVV10 with every atom free and the cell fixed. No way was tried on which the gas comes out in pieces or changes atoms with the sheet, and reactions weren't searched for, so a lower route or minimum may exist.", "lab_check": "This kind missed four of its five marks against measurements, in r²SCAN+rVV10, one of them only for want of two rates. The barriers out of bilayer silica's cage for Ar, Kr and Xe are 1% under, 11% over and 22% over those that we infer from release temperatures on Ru (Zhong et al., Adv. Funct. Mater. 29, 1806583), so their rise from Ar to Xe is 57% too steep. Ten wells on graphene are 19% deeper in all than values scaled from graphite's, and neon's twice as deep. Three wells' heights are within 4%. Of twelve measured limits on rates through perfect sheets, ten are met, and for two we have no rate. We found no measured barrier for a known vacancy, boundary or hole, so those are unchecked.", "known_errors": "The search can miss a lower path or minimum. Eight random cases were searched again, harder and from another seed: seven gave the same within 2 meV, and one a top 16% higher. In cells 1.8 times as large, three cases on graphene and h-BN had tops and wells within 7%. The other functionals are at the main one's lattice constant, so part of their spread is strain. In graphene and h-BN, RPBE gains about 0.8 eV for each Å by which the sheet's bonds lengthen in all, which can be most of a low barrier, and rev-vdW-DF2 a third of that. On the chalcogenides that turns the relaxations' noise into up to 0.01 eV, or all of helium's well. ", "definitions": "Energies count from the free, relaxed gas and the empty sheet, unless they say otherwise. The path runs from above the sheet to below it. A height is that of the gas's centre of mass over the sheet's middle plane, as that lies about the opening. A well is a minimum in which the gas is whole, and none of its atoms lies within 1.2 times their covalent radii's sum of one of the sheet's. A minimum that fails that test counts as bonded, but for a noble gas's. The energy that is simply called the well's is that of the lowest before the path's first hump, or where the faces are alike, of any deeper one after its last, whose mirror image would come first. One within the opening is any between the first and last humps, and can lie outside the sheet. The contacts are the shortest, and the tightest for the atoms' covalent radii, and needn't be whole shells. An element's widening is the mean move, away from the gas and within the sheet's plane, of its atom that is nearest to the gas and any up to 0.3 Å further. A tilt is the angle of the line from its O to the mean of its H from the upward normal.", "doubts": ["Some of these results are doubtful; see the notes after them."], "empty_sheet": {"cell": "C60N6", "lattice_constant_A": 2.456, "faces_are_alike": true, "widest_straight_channel_radius_to_the_nuclei_A": 2.84, "buckling_A": 0.0, "cell_moment_muB": 0, "about": "It was relaxed from the lowest form that an earlier search, in our DFT code, had found from starts near the plain cut. One whose atoms have hopped to other sites could be lower.", "largest_move_as_the_opening_relaxed_A": 0.07}, "free_gas": {"bonds_A": ["O–H 0.964", "O–H 0.964"], "moment_muB": 0}, "outcome": "In r²SCAN+rVV10 the top lies under the free gas, so it's a barrier only to a molecule that has settled in a well. The search met a minimum in which the gas has broken, 0.04 eV over the free gas in r²SCAN+rVV10, which includes any change in the sheet's own form. The barrier to that wasn't calculated.", "energies": {"top_over_the_free_gas_eV": {"r²SCAN+rVV10": -0.149, "HSE06+D3(BJ)": -0.05, "rev-vdW-DF2": -0.067, "RPBE+D3(0)": 0.033}, "well_over_the_free_gas_eV": {"r²SCAN+rVV10": -0.6, "HSE06+D3(BJ)": -0.53, "rev-vdW-DF2": -0.55, "RPBE+D3(0)": -0.53}, "bonded_minimum_over_the_free_gas_eV": {"r²SCAN+rVV10": 0.039, "HSE06+D3(BJ)": 0.231, "rev-vdW-DF2": -0.06, "RPBE+D3(0)": 0.337}, "top_over_the_well_eV": {"r²SCAN+rVV10": 0.45, "HSE06+D3(BJ)": 0.48, "rev-vdW-DF2": 0.48, "RPBE+D3(0)": 0.56}}, "agreement": {"top_over_the_free_gas": "The 4 functionals span 0.18 eV (122% of r²SCAN+rVV10's value), and differ in sign.", "well_over_the_free_gas": "The 4 functionals span 0.070 eV (12% of r²SCAN+rVV10's value), and agree on the sign.", "note": "At the top the sheet's bonds are 0.07 Å shorter in all than when it is empty. By a fit across our cases, that alone raises RPBE+D3(0)'s value by about 0.1 eV, as the sheet isn't at its own lattice constant, so the spread here isn't that of the fully relaxed methods."}, "the_gas's_vibrations_per_cm": {"about": "Harmonic, with the sheet held still, and negative where imaginary. Those under about 100 are within the noise.", "free": [1612, 3812, 3924], "at_the_top": [210, 223, 380, 621, 670, 1595, 3694, 3783], "along_the_path": -110}, "what_zero_point_energy_would_add_to_the_top_eV": 0.113, "well_before_the_top": {"height_A": 1.57, "from_the_axis_A": 0.01, "tilt_degrees": 180, "own_bonds_A": ["O–H 0.971", "O–H 0.971"], "closest_contacts_A": ["H to N 2.30", "H to N 2.32"], "bader_charge_e": -0.02, "largest_move_of_a_sheet_atom_A": 0.03, "cell_moment_muB": 0}, "bonded_minimum": {"height_A": -0.01, "from_the_axis_A": 1.47, "tilt_degrees": 89, "own_bonds_A": ["O–H 1.703", "O–H 1.708"], "closest_contacts_A": ["O to N 1.32", "H to N 1.03", "H to N 1.03"], "bader_charge_e": 0.55, "largest_move_of_a_sheet_atom_A": 0.07, "cell_moment_muB": {"r²SCAN+rVV10": 0.0, "HSE06+D3(BJ)": 2.0, "rev-vdW-DF2": 0.0, "RPBE+D3(0)": 0.0}, "about_the_moments": "On so coarse a k-mesh a hybrid can give a sheet with little or no gap a false moment."}, "top_of_the_path": {"height_A": -0.02, "from_the_axis_A": 0.01, "tilt_degrees": 89, "own_bonds_A": ["O–H 0.968", "O–H 0.968"], "closest_contacts_A": ["H to N 1.93", "H to N 1.93"], "bader_charge_e": -0.03, "widening_A": {"N": 0.01}, "largest_move_of_a_sheet_atom_A": 0.02, "cell_moment_muB": 0, "energy_of_deforming_the_sheet_alone_eV": 0.01}, "path": {"about": "In r²SCAN+rVV10 on the quicker settings and the coarser mesh, with the smearing's entropy. Here energies count from the first image, in which the gas is already near the sheet, at about -0.20 eV from the free gas. The images include the saddles that were climbed. The others are only roughly relaxed, on springs, and can lie a few per cent over those. Of two humps that mirror each other only one was climbed.", "images_height_A": [3.55, 3.03, 2.51, 2.02, 1.63, 1.14, 0.58, -0.02, -0.62, -1.17, -1.67, -1.98, -2.51, -3.03, -3.55], "images_eV": [0.0, -0.1, -0.22, -0.34, -0.4, -0.32, -0.07, 0.04, -0.09, -0.33, -0.39, -0.34, -0.22, -0.09, 0.01], "images_tilt_degrees": [155, 154, 157, 169, 179, 168, 125, 89, 49, 14, 2, 11, 14, 14, 13], "saddles": [{"height_A": -0.02, "eV": 0.04}]}, "structures": {"about": "Cartesian positions in Å, from r²SCAN+rVV10, of the guest and then of 24 of the sheet's atoms about its way.", "cell": [[14.737, 0.0, 0.0], [-7.368, 12.762, 0.0], [0.0, 0.0, 14.0]], "empty": ["C -1.17 3.50 0.00", "N 0.00 2.84 0.00", "C 2.45 -2.76 0.00", "C 3.67 -3.53 0.00", "N 2.46 -1.42 0.00", "N 2.46 1.42 0.00", "C 3.62 0.74 0.00", "C 1.17 3.50 0.00", "C 2.45 2.76 0.00", "C 3.62 -0.74 0.00", "C 4.89 -1.41 0.00", "C 4.89 1.41 0.00", "C 3.67 3.53 0.00", "C -3.62 0.74 0.00", "C -1.22 -4.94 0.00", "C -2.45 -2.76 0.00", "C -1.17 -3.50 0.00", "C -3.62 -0.74 0.00", "N -2.46 -1.42 0.00", "N -2.46 1.42 0.00", "C -2.45 2.76 0.00", "C 1.22 -4.94 0.00", "N 0.00 -2.84 0.00", "C 1.17 -3.50 0.00"], "well_before_the_top": ["O 0.00 0.01 1.63", "H -0.01 -0.75 1.02", "H 0.01 0.76 1.02", "C -1.17 3.50 0.00", "N 0.00 2.84 0.01", "C 2.45 -2.76 -0.01", "C 3.67 -3.53 0.00", "N 2.46 -1.42 -0.03", "N 2.46 1.42 -0.03", "C 3.62 0.74 -0.02", "C 1.17 3.50 0.00", "C 2.45 2.76 -0.01", "C 3.62 -0.74 -0.02", "C 4.89 -1.41 0.00", "C 4.89 1.41 0.00", "C 3.67 3.53 0.00", "C -3.62 0.74 -0.02", "C -1.22 -4.94 0.00", "C -2.45 -2.76 -0.01", "C -1.17 -3.50 0.00", "C -3.62 -0.74 -0.02", "N -2.46 -1.42 -0.03", "N -2.46 1.42 -0.03", "C -2.45 2.76 -0.01", "C 1.22 -4.94 0.00", "N 0.00 -2.84 0.01", "C 1.17 -3.50 0.00"], "bonded_minimum": ["O 0.00 1.54 -0.01", "H -1.60 0.96 0.00", "H 1.60 0.96 0.00", "C -1.22 3.52 0.00", "N 0.00 2.86 0.00", "C 2.45 -2.75 0.00", "C 3.67 -3.53 0.00", "N 2.46 -1.41 0.00", "N 2.52 1.43 0.00", "C 3.68 0.70 0.00", "C 1.22 3.52 0.00", "C 2.46 2.80 0.00", "C 3.64 -0.75 0.00", "C 4.90 -1.42 0.00", "C 4.91 1.40 0.00", "C 3.68 3.54 0.00", "C -3.68 0.70 0.00", "C -1.22 -4.93 0.00", "C -2.45 -2.75 0.00", "C -1.17 -3.50 0.00", "C -3.64 -0.75 0.00", "N -2.46 -1.41 0.00", "N -2.52 1.43 0.00", "C -2.46 2.80 0.00", "C 1.22 -4.93 0.00", "N 0.00 -2.83 0.00", "C 1.17 -3.50 0.00"], "top_of_the_path": ["O 0.06 -0.04 -0.02", "H -0.83 -0.41 -0.01", "H -0.06 0.92 -0.01", "C -1.17 3.51 0.00", "N 0.00 2.85 0.00", "C 2.46 -2.76 0.00", "C 3.67 -3.53 0.00", "N 2.47 -1.43 0.00", "N 2.47 1.43 0.00", "C 3.62 0.74 0.00", "C 1.17 3.51 0.00", "C 2.46 2.77 0.00", "C 3.62 -0.75 0.00", "C 4.89 -1.41 0.00", "C 4.89 1.41 0.00", "C 3.67 3.53 0.00", "C -3.62 0.74 0.00", "C -1.22 -4.94 0.00", "C -2.45 -2.77 0.00", "C -1.17 -3.51 0.00", "C -3.63 -0.74 0.00", "N -2.47 -1.42 0.00", "N -2.47 1.43 0.00", "C -2.46 2.77 0.00", "C 1.22 -4.94 0.00", "N 0.00 -2.85 0.00", "C 1.17 -3.51 0.00"]}, "notes_on_the_results": {"doubts": ["The finer k-mesh moved r²SCAN+rVV10's bonded minimum by 0.06 eV, so it probably depends on the cell's size too."]}, "run_times": ["r²SCAN+rVV10 relaxations of the perfect sheet's unit in VASP, at eight lattice constants (2 atoms): 292 s on 8 vCPUs (AMD EPYC).", "r²SCAN+rVV10 relaxation in VASP, with any trials of other spin states, 6 runs (66 to 69 atoms): 354 to 3,893 s each on 16 vCPUs (AMD EPYC, Intel Xeon).", "r²SCAN+rVV10 relaxation in VASP, with any trials of other spin states (3 atoms): 185 s on 8 vCPUs (AMD EPYC).", "a search for resting places and paths, by the learned potential PET-MAD-S 1.6 (69 atoms): 638 s on 8 vCPUs (AMD EPYC).", "r²SCAN+rVV10 relaxation of one image across its path, in VASP, 15 runs (69 atoms): 271 to 1,652 s each on 16 vCPUs (AMD EPYC, Intel Xeon).", "r²SCAN+rVV10 search for a saddle in VASP, with the guest's vibrations and any trials of other spin states there (69 atoms): 3,225 s on 16 vCPUs (AMD EPYC).", "single points in VASP, with any trials of other spin states, by r²SCAN+rVV10, rev-vdW-DF2, RPBE+D3(0), 4 runs (66 to 69 atoms): 1,938 to 5,362 s each on 16 vCPUs (AMD EPYC, Intel Xeon).", "single points in VASP, with any trials of other spin states, by r²SCAN+rVV10, HSE06+D3(BJ), 4 runs (66 to 69 atoms): 1,446 to 3,413 s each on 32 vCPUs (AMD EPYC, Intel Xeon).", "single points in VASP, with any trials of other spin states, by r²SCAN+rVV10 (66 atoms): 503 s on 16 vCPUs (AMD EPYC).", "the guest's vibrations by finite differences, in r²SCAN+rVV10, in VASP (3 atoms): 719 s on 8 vCPUs (AMD EPYC).", "single points in VASP, with any trials of other spin states, by r²SCAN+rVV10, rev-vdW-DF2, RPBE+D3(0) (3 atoms): 199 s on 8 vCPUs (AMD EPYC).", "single points in VASP, with any trials of other spin states, by r²SCAN+rVV10, HSE06+D3(BJ) (3 atoms): 181 s on 8 vCPUs (AMD EPYC).", "single points in VASP, with any trials of other spin states, by r²SCAN+rVV10 (3 atoms): 125 s on 8 vCPUs (AMD EPYC)."]}